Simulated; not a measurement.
{"formula": "CuAu6Ga2", "space_group": "C2/m", "property": "optical response and colour of a metal", "method": {"name": "r²SCAN", "program": "dft", "known_error": "In our tests on 21 metals, its reflectance near 633 nm missed the measured one by 4 percentage points in the median, but by 19 to 28 in copper, TiN and AuAl₂, and in an earlier test by 38 in VN."}, "notes": ["The spectrum is that of independent particles, without local fields or spin–orbit coupling. The free electrons' damping isn't calculated, but taken as 0.1 eV. The transitions between bands are smeared by 0.1 eV, and their lifetimes, which would smooth peaks and dips, are left out.", "A reflectance is a flat surface's at normal incidence, and the colour is that of its mirror reflection in daylight. They and ε are means over polarisations. The film is free-standing and has that mean ε, and the sunlight is AM1.5G. The sphere is far smaller than the wavelength, and a value for a range is a mean over photon energy.", "r²SCAN puts the filled d bands of Au too high, so any transitions from them begin too low, in a true metal by some tenths of an eV.", "The lowest plasmon is taken as the first energy at which ε₁ rises through zero with an ε₂ under 2, or under 5 if that zero is sharp."], "values": {"unscreened_plasma_energy_of_free_electrons_eV": 7.24, "least_unscreened_plasma_energy_over_polarisations_eV": 6.96, "polarisation_of_plasmon_and_onset": "none, as they are those of the mean ε", "lowest_plasmon_eV": null, "interband_onset_eV": null, "reflectance_percent": {"450 nm": 62, "550 nm": 71, "633 nm": 75, "650 nm": 76}, "permittivity_at_633_nm": {"ε1": -16, "ε2": 13}, "interband_ε2": {"0.5 eV": 102, "0.75 eV": 54, "1 eV": 31, "1.25 eV": 22, "1.5 eV": 17, "2 eV": 12, "3 eV": 7.9, "5 eV": 5.2}, "plasmonic_quality_−ε1/ε2_at_633_nm": 1.3, "colour_CIELAB": {"L*": 88, "a*": 0, "b*": 8, "C*": 8}, "sunlight_absorbed_by_an_opaque_piece_percent": 22, "daylight_through_a_10_nm_film_percent": 31, "width_of_hyperbolic_range_eV": 0.0, "absorption_of_a_small_sphere_in_water_um2_per_um3": {"400 to 700 nm": 20, "700 to 1350 nm": 2.4}, "mean_interband_ε2_from_800_to_2500_nm": 39}, "structure": {"cell": {"a": 11.749, "b": 3.928, "c": 8.443, "beta": 129.64}, "sites": [["Cu", "2a", 0, 0, 0], ["Au", "4i", 0.0138, 0, 0.6786], ["Au", "4i", 0.3061, 0, 0.3496], ["Au", "4i", 0.3354, 0, 0.9903], ["Ga", "4i", 0.3697, 0, 0.7065]], "relaxed_in": "r²SCAN", "starting_structure": "a calculated one from the Alexandria database"}, "ground_state": {"method": "r²SCAN", "program": "dft", "energy_above_hull_meV_per_atom": 40, "magnetic_order": "none"}, "notes_on_the_results": {"notes": ["The free electrons' plasma energy is 7.24 eV (7.5 nearly perpendicular to the ab plane, 7.3 along b and 7.0 at 6° from a). The mean ε₁ first rises through zero at 10.61 eV, but with an ε₂ of 2.3 that is too damped to count as a plasmon. With such a loss a zero counts only if its width is under a fifth of its energy, and this one's width is more than that energy. The mean ε has no plasmon up to 22 eV.", "The mean ε₂ of the transitions between bands is already over 1 at 0.3 eV, the lowest energy that is looked at, so no onset is given.", "At 633 nm, by axis, ε is −20 + 13i perpendicular to the bc plane, −18 + 13i along b and −11 + 13i along c. Depending on the polarisation, the reflectance runs from 68 to 80%, a contrast of 12 points.", "The absorption of a small sphere of it in water has no strong, clear peak between 0.5 and 5 eV, but rises to 81 μm² per μm³ by 5 eV. The sphere's plasmon needs ε₁ near −3.5 and a small ε₂.", "From 5.72 eV to 5.81 eV, ε₁ is negative for one polarisation and positive for another. But to count as hyperbolic it has to be larger in size than ε₂ in both, and no such range is 0.05 eV wide. Within that stretch it comes nearest at 5.76 eV, where ε is −0.55 + 5.0i at 17° from a and 0.01 + 5.1i at 56° from c."]}, "run_times": {"this_property": ["r²SCAN single point with independent-particle optics (9 atoms, 432 k-points, 216-point k-mesh for the optics, 127 bands, k·p interpolation between the k-points): 2.3 min on 4 vCPUs (AMD EPYC)."]}}